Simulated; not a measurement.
{"formula": "ZrP2O7", "space_group": "Pnnm", "property": "large polarons", "method": {"name": "r²SCAN, by Fröhlich's model and Feynman's solution of it, from the band masses, the Born charges and the vibrations at Γ", "program": "dft", "known_error": "In our tests on six simple semiconductors and halides, the electrons' coupling lay within 20% of the value that follows from measurements in five (listed by Devreese, arXiv:cond-mat/0004497) and was half of it in CuCl (whose measured phonon we took from memory), and holes, edges of d or f bands and compounds of Pb, Bi or Po weren't tested."}, "notes": ["Masses are in electron masses, at the polar phonons' energy from each band edge, and α is the Fröhlich coupling. The model leaves out short-range forces, which can trap a carrier whatever its α.", "The remaining notes are on the crystal's structure and ground state.", "A real form can lie above another if it is made at high pressure or temperature. DFT can also misrank two forms, as r²SCAN puts rutile above anatase, and hcp Co above bcc.", "The gap in r²SCAN is typically 20 to 30% too narrow, by our tests."], "caution": "Some of these results are doubtful; see the notes after them.", "values": {"electron_frohlich_coupling": null, "electron_polaron_binding_meV": null, "electron_polaron_mass_m_e": null, "hole_frohlich_coupling": null, "hole_polaron_binding_meV": null, "hole_polaron_mass_m_e": null, "mean_longitudinal_polar_phonon_meV": null}, "structure": {"cell": {"a": 6.797, "b": 8.482, "c": 5.442}, "sites": [["Zr", "2a", 0, 0, 0], ["P", "4g", 0.1889, 0.3932, 0], ["O", "2c", 0, 0.5, 0], ["O", "4g", 0.1189, 0.2242, 0], ["O", "8h", 0.198, 0.933, 0.2691]], "relaxed_in": "r²SCAN", "starting_structure": "a measured one from the Crystallography Open Database"}, "ground_state": {"method": "r²SCAN", "program": "dft", "energy_above_hull_meV_per_atom": 19, "magnetic_order": "none"}, "notes_on_the_results": {"notes": ["A vibration at Γ is imaginary, at 35i cm⁻¹, so the crystal would distort. That vibration's kinetic energy is 97% O.", "ε∞ is 2.68. What follows is for the undistorted crystal, and leaves out any vibration that stays imaginary with the long wave's own field. By the others, 1/ε∞ − 1/ε₀, as a mean over directions, is 0.250. The longitudinal polar modes that screen most lie between 45 and 158 meV. One mean stands for them only roughly. Of all this, only ε∞ counts as a value.", "Electrons, at Γ: the conductivity mass is 0.95, and α uses ⟨√m⟩² = 0.96. Summed over the polar modes, α is 3.40, and with a mean phonon of 79 meV the length √(ħ/2mω) is 7.1 Å. The polaron is bound by 283 meV, and its mass is 2.0. None of these numbers for the electrons counts as a value, since the crystal would distort.", "Holes, at Γ: the conductivity mass is 2.5, and α uses ⟨√m⟩² = 2.8. Summed over the polar modes, α is 5.84, and with a mean phonon of 80 meV the length √(ħ/2mω) is 4.1 Å. The polaron is bound by 518 meV, and its mass is 19. By direction and band, the masses run from about 1.7 to 7.6 or more, so one mass stands for them only roughly. The polaron's binding and mass are unsure, since so strongly coupled a carrier may well trap itself and hop, which a large polaron's model doesn't describe. None of these numbers for the holes counts as a value, since the crystal would distort.", "The remaining notes are on the crystal's structure and ground state.", "Its volume ends 6% larger than in the measured structure from which it began, which is beyond the usual error.", "The crystal lies 19 meV per atom above another structure of this formula, one built by analogy with a form of HfP₂O₇, in space group P2_1/c."]}, "run_times": {"this_property": ["r²SCAN DFPT Γ-point phonons, permittivity and Born charges with their ground state (20 atoms, 36 k-points, further k-points of its own for the field's response): 35 s on 16 vCPUs (AMD EPYC).", "r²SCAN single point with band energies (20 atoms, 36 k-points, bands at 56 k-points): 13 s on 16 vCPUs (AMD EPYC).", "r²SCAN single point with band energies, 2 runs (20 atoms, 36 k-points): 13 s (bands at 5 k-points) and 14 s (bands at 8 k-points) on 4 vCPUs.", "Together these used 15 vCPU-minutes."]}}